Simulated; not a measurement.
{"formula": "ZrTi2Ru", "space_group": "Immm", "property": "relaxed structure and formation energy", "method": {"name": "r²SCAN", "program": "dft", "known_error": "On alloys and other crystals with few anions or none in our tests, it missed measured formation enthalpies by 0.05 eV per atom and volumes by 1.5% on average. Its competing phases and elements may have used any of our builds. Put on one zero, their energies agreed within 0.13 meV per atom in nine of ten, but about one magnetic run in fifty ended in another state."}, "notes": ["A learned potential took the relaxation's first steps, and DFT finished it. No distortion of lower symmetry was looked for, except any that an order of spins or orbitals brings, so the crystal may be unstable against one.", "The hull is built from a list of measured and predicted phases of these elements, in the same method. Most of those were relaxed by a learned potential and then loosely by DFT, which in a few left the potential's cell as it was.", "In our tests the cohesive energies of 22 transition metals missed by 0.4 eV per atom on average, and a compound carries its elements' errors in proportion.", "The states at the Fermi level are averaged over about 0.1 eV.", "The formation energy is relative to ω-Zr (lower in r²SCAN than its usual form), ω-Ti (lower in r²SCAN than its usual form) and hcp Ru.", "Our list of phases has no other structure of this formula, so none was compared."], "values": {"formation_energy_eV_per_atom": -0.385, "energy_above_hull_meV_per_atom": 49, "cohesive_energy_eV_per_atom": 5.72, "band_gap_eV": 0.0, "states_at_fermi_level_per_eV_per_atom": 1.0, "unenhanced_sommerfeld_coefficient_mJ_per_K2_per_mol_of_atoms": 2.35, "density_g_per_cm3": 6.94, "volume_Å3_per_atom": 17.24, "magnetic_order": "none", "dimensions_of_bonding": 3, "is_polar": false, "nearest_neighbours_Å": {"Ti–Ru": 2.63, "Zr–Ru": 2.81}, "neighbours": {"Zr": "4 Ru at 2.81 Å, 8 Ti (4 at 3.03 and 4 at 3.13 Å) and 2 Zr at 3.16 Å", "Ti": "2 Ru at 2.63 Å, 6 Ti (4 at 2.85 and 2 at 3.16 Å) and 4 Zr (2 at 3.03 and 2 at 3.13 Å)", "Ru": "4 Ti at 2.63 Å, 4 Zr at 2.81 Å and 2 Ru at 3.16 Å"}, "lowest_mixture_of_other_formulas": [{"formula": "Zr2Ti3Ru", "space_group": "R-3m", "share_of_atoms": 0.5, "formation_energy_eV_per_atom": -0.295, "structure_is_by_analogy": true}, {"formula": "Ti3Ru2", "space_group": "I4/mmm", "share_of_atoms": 0.417, "formation_energy_eV_per_atom": -0.688, "structure_is_from": "our own calculations"}, {"formula": "Zr", "share_of_atoms": 0.083}], "energy_above_that_mixture_meV_per_atom": 49}, "structure": {"cell": {"a": 3.163, "b": 4.644, "c": 9.387}, "sites": [["Zr", "2a", 0, 0, 0], ["Ti", "4j", 0.5, 0, 0.2758], ["Ru", "2c", 0.5, 0.5, 0]], "relaxed_in": "r²SCAN", "before_relaxation": {"source": "a calculated one from the Alexandria database", "space_group": "Immm", "cell": {"a": 3.165, "b": 4.671, "c": 9.377}, "sites": [["Zr", "2a", 0, 0, 0], ["Ti", "4j", 0.5, 0, 0.2736], ["Ru", "2c", 0.5, 0.5, 0]]}}, "notes_on_the_results": {"notes": ["No lower state came from starting with parallel or opposed spins."]}, "run_times": {"relaxation_and_ground_state": ["The learned potential PET-MAD, first guess at the structure, which DFT may not use (4 atoms): 17 s on 4 vCPUs (AMD EPYC).", "r²SCAN single point, 17 runs: from 4 s (4 atoms, 480 k-points, light settings) to 32 s (8 atoms, 256 k-points, spin-polarised, light settings) on 4 vCPUs (AMD EPYC), summing to 3.3 min.", "r²SCAN relaxation (4 atoms, 540 k-points, 5 steps): 7 s on 4 vCPUs (AMD EPYC).", "r²SCAN relaxation (4 atoms, 3,000 k-points, 5 steps): 16 s on 16 vCPUs (AMD EPYC).", "r²SCAN single point with band energies (4 atoms, 648 k-points, bands at 478 k-points): 14 s on 4 vCPUs (AMD EPYC).", "Together these used 20 vCPU-minutes."]}}